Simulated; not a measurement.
{"formula": "Sr5Zn2Sn", "space_group": "I4/mcm", "property": "electric field gradients and quadrupole couplings", "method": {"name": "r²SCAN", "program": "dft", "known_error": "In our tests on 74 crystals, none a known magnet or with a U, 83 quadrupole couplings lay typically 10% from the measured ones, but small ones can be far off, and in four salts with nearly degenerate d orbitals Fe's Mössbauer splittings were mostly 1.6 to 3 times too large."}, "notes": ["The gradients are for atoms at rest. Vzz is the tensor's principal value of largest size. A coupling is the size of eQVzz/h, for the isotope's tabulated quadrupole moment Q (Stone, IAEA, INDC(NDS)-0833, 2021). A site's number counts its element's sites in the structure's order.", "Spin–orbit coupling is left out, which can move the gradients at and beside Sn. In our tests it moved some heavy elements' by next to nothing, and Bi's in Bi₂Se₃ by over half.", "The remaining notes are on the crystal's structure and ground state.", "r²SCAN can give a metal moments that are too large, or that the real one lacks, and can choose the wrong order."], "caution": "Some of these results are doubtful; see the notes after them.", "values": {"sites": {"Sr1": {"Vzz_1e21_V_per_m2": 3.07, "asymmetry": 0.07, "isotope": "87Sr", "quadrupole_coupling_size_MHz": 22.6, "highest_NQR_line_MHz": 3.77}, "Sr2": {"Vzz_1e21_V_per_m2": 2.54, "asymmetry": 0.64, "isotope": "87Sr", "quadrupole_coupling_size_MHz": 18.7, "highest_NQR_line_MHz": 3.02}, "Zn": {"Vzz_1e21_V_per_m2": -1.73, "asymmetry": 0.17, "Vzz_axis": "at right angles to c (towards a neighbouring Zn)", "isotope": "67Zn", "quadrupole_coupling_size_MHz": 5.09, "highest_NQR_line_MHz": 1.52}, "Sn": {"Vzz_1e21_V_per_m2": null}}}, "structure": {"cell": {"a": 8.418, "c": 16.311}, "sites": [["Sr", "4c", 0, 0, 0], ["Sr", "16l", 0.1777, 0.6777, 0.1445], ["Zn", "8h", 0.395, 0.895, 0], ["Sn", "4a", 0, 0, 0.25]], "relaxed_in": "r²SCAN", "starting_structure": "a calculated one from the Alexandria database"}, "ground_state": {"method": "r²SCAN", "program": "dft", "energy_above_hull_meV_per_atom": 19, "magnetic_order": "ferromagnetic"}, "notes_on_the_results": {"notes": ["In 10²¹ V/m², Vzz comes out as +4.22 (asymmetry 0.01) at Sn. That isn't given as a value, since it changes much with the k-points.", "At Zn, a coarser mesh of k-points changes the gradient by 10%.", "At Sr1 and Sr2, a coarser mesh of k-points may change the gradient by up to a quarter, or by 0.04 × 10²¹ V/m² where it is small.", "The gradients are those of the magnetic state, whose order, uneven filling of the orbitals or slight distortion can give a site a gradient or an asymmetry that the structure's symmetry forbids. Where it makes a site's atoms differ, the largest is given. Vzz runs from +2.46 to +2.54 at Sr2. An NQR line leaves out the hyperfine field of that order, which would split it.", "The remaining notes are on the crystal's structure and ground state.", "In its magnetic order, a distortion shifts atoms by up to 0.01 Å, which is averaged out in the structure that is given."]}, "run_times": {"this_property": ["r²SCAN single point with electric field gradients, 2 runs (16 atoms, spin-polarised): 3.6 min (147 k-points) and 5.7 min (320 k-points) on 16 vCPUs (AMD EPYC)."]}}